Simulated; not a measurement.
{"property": "binding of a point defect to a dislocation", "host": "BAs", "host_structure": "zinc-blende", "dislocation": "90° Shockley partial", "burgers_vector": "1/6⟨112⟩, 1.95 Å long", "line": "⟨110⟩", "glide_plane": "{111}", "core": "B core", "form": "glide set, with the double-period reconstruction", "defect": "N in place of As", "series": ["Substitutes for As, and its vacancy, at the 90° Shockley partial (B core; double period) in BAs, by defect", "N in place of As at the dislocations of BAs, by dislocation"], "definition": "The defect's energy in the perfect crystal less that at its best place found at the core, each over the same cell without it, so that a positive value means attraction. The defect is defined by the atoms added and removed, and may take any shape. The main value has the Fermi level at the middle of each method's own gap, and on each side the charge that HSE06 makes stable there, among those found. The cores' own bands keep their filling.", "cell": "A periodic cell of 576 atoms, 13.5 Å long along the line, has two straight dislocations of opposite sign, joined by a ribbon of intrinsic stacking fault. Each lies 17 Å from the nearest other, and the cell was strained to cancel its mean stress, except along the line. The two cores are chemically unlike, and can carry opposite charges, which shifts each one's electrostatic potential. One dislocation takes the defect.", "method": "Plane-wave PAW DFT in our DFT code, at 0 K, with no vibrations or spin–orbit coupling. Every run has a cutoff of 330 eV (the middle of its fade, and below the program's default for many elements), with our DFT code's larger frozen core for As, and Gaussian smearing of 0.01 eV. r²SCAN relaxed the structures, at its own lattice. The values in HSE06 and a dielectric-dependent r²SCAN hybrid (10.7% exact exchange, which is 1/ε∞ in r²SCAN) are single points on those. Each supercell's energy follows our DFT code's search for lower electronic states, magnetic ones included. The reference is a perfect supercell of 576 atoms with the same length along the line. Forces are under 0.02 eV/Å, at the k-point (¼, ¼, ¼). Charged cells have Kumagai and Oba's correction, with r²SCAN's static permittivity (a mean of 9.4), and the two cells are aligned by the potential at the atoms farthest from the cores. A charge counts only where our own test finds its carriers bound to the defect, and not spread through the cell or along a core. A carrier that only a hybrid's own relaxation would trap is missed.", "search": "At the core the learned potential PET-MAD made 65 relaxations, from unlike sites and from random leaps. At each charge of the main search another learned potential relaxed 45 starts. DFT relaxed 22 structures: the lowest of those and some sites picked for their strain or bonding, and at other charges its own lowest and some with a bond opened. The perfect crystal was searched likewise, with 7 in DFT.", "known_errors": "This kind of calculation missed its small check against measurements. In Si, r²SCAN binds neutral O 44% and neutral B 90% more strongly than measured, and neutral Au 53% more weakly, though measurements average over sites. A weaker check of sites, mostly against images of nitride alloys, passed with 9 of 10: in eight cases in GaN, AlN and diamond (four from one experiment) r²SCAN puts the solute on the observed side of the core, as its size alone would, and in GaN it picks the dislocation that gathers more Al, but not the one that gathers more Mg. Binding energies in other hosts, and the charge levels, are unchecked. In 15 repeats, a cell with 1.8 times the atoms changed r²SCAN's binding by 0.025 eV (3%) on average, and by up to 0.08 eV (20%) for a charged dopant in GaAs. In 5, a longer line changed it by 0.016 eV (1%) on average. In 29 random cases, two searches from different seeds, one twice as wide and neither with exchanges of atoms, gave main values within 0.05 eV in 25. For a vacancy and an interstitial in SiC they differed by 0.6 and 0.7 eV (19 and 66%). In 6 cases the energy at some charge differed by over 0.1 eV, so the other charges and the levels are less sure. On 67 bindings in 14 semiconductors, r²SCAN in VASP differed by 0.024 eV (2%) on average, and at most by 0.18 eV (43%), for Cu in InP. That leaves out five in which VASP ended in another spin state, and those in which it gave no value. In 58 tests of r²SCAN, PBEsol and RPBE on small cells, these settings gave forces within 0.5% of those at 600 eV with the default cores.", "doubts": ["Some of these results are doubtful; see the notes after them."], "charge": {"at_the_core": 0, "in_the_perfect_crystal": 0}, "binding_energy_eV": {"HSE06": 0.95, "dielectric-dependent r²SCAN hybrid": 1.02}, "by_charge": {"+2": {"r²SCAN at the core": "3 B at 1.54–1.55 Å, 0.0 μB, but not stable while the clean core is neutral, so the core itself may hold these carriers", "r²SCAN in the perfect crystal": "leaves holes in a band"}, "+1": {"r²SCAN at the core": "3 B at 1.54–1.55 Å, 1.0 μB", "r²SCAN in the perfect crystal": "not calculated"}, "0": {"r²SCAN at the core": "3 B at 1.54–1.56 Å, 0.0 μB", "r²SCAN in the perfect crystal": "4 B at 1.72 Å, 0.0 μB", "binding_eV": {"HSE06": 0.95}}, "−1": {"r²SCAN at the core": "not calculated", "r²SCAN in the perfect crystal": "3 B at 1.55 Å, 1.0 μB"}, "−2": {"r²SCAN at the core": "changes the other dislocation's bonds, probably by passing carriers to it", "r²SCAN in the perfect crystal": "leaves electrons in a band"}}, "charge_levels": {"about": "Transitions between the charges that count, in eV above the perfect crystal's valence edge, so with no shallow, hydrogen-like ones. HSE06 has only the charges that r²SCAN makes stable in or near its gap, at the core or in the crystal. The core's are given only within the window in which the clean core stays neutral, as judged by the clean array's bands and by opening a bond to trap two carriers.", "r²SCAN": {"crystal's_gap": 1.4, "in_the_perfect_crystal": {"0/−1": 1.34}, "window": [0.11, 0.54], "at_the_core": "none found"}, "HSE06": {"crystal's_gap": 1.84, "in_the_perfect_crystal": {"0/−1": 1.78}, "window": [0.13, 0.98], "at_the_core": {"+1/0": 0.17}, "binding_eV_with_the_Fermi_level_at_the_window's_ends": [0.95]}}, "by_place": {"about": "r²SCAN's binding at each unlike place that it relaxed, with the charge 0 there and in the perfect crystal.", "columns": ["x from the core's middle (Å)", "y", "the clean site's volume (% over the crystal's)", "nearest atoms", "binding (eV)"], "rows": [[0.0, 2.6, -1.4, "3 B at 1.54–1.56 Å"], [2.8, 2.2, -4.2, "4 B at 1.65–1.74 Å", 0.91], [-2.8, 2.2, -2.9, "4 B at 1.63–1.78 Å", 0.9], [2.0, 4.9, -4.8, "4 B at 1.66–1.72 Å", 0.88], [0.0, 2.6, -0.1, "3 B at 1.53–1.58 Å", 0.83], [0.7, -0.8, 5.2, "3 B at 1.52–1.56 Å", 0.62], [9.7, 7.6, 0.3, "4 B at 1.72 Å", -0.05, "between the dislocations"], [-2.5, -3.6, 8.6, "3 B at 1.56–1.58 Å", -0.42]]}, "structures_in_r²SCAN": {"about": "Of the main states. Atoms are given in Å from the guest, with z along the line, and at the core y normal to {111}. The crystal's nearest neighbours are 2.07 Å apart. A Löwdin charge depends on its basis, and suits only a comparison of the two places.", "clean_core": {"period_ang": 6.77, "in_6.77_ang_of_line": {"rings_of_3_4_5_or_7_atoms": {"5": 4, "7": 8}, "atoms_without_their_four_usual_neighbours": {"B bonded to 3 As and 1 B": 4}}, "shortest_and_longest_bonds_ang": {"B–As": [2.0, 2.22], "B–B": [1.79, 1.79]}, "least_and_greatest_bond_angle_deg": [91, 134]}, "at_the_core": {"ang_from_the_core's_middle": 2.6, "side": "the extra half-plane's (compressed)", "clean_site's_Voronoi_volume_percent_over_the_crystal's": -1.4, "clean_site's_neighbours": {"B": 4}, "nearest_atoms": "3 B at 1.54–1.56 Å", "ang_off_its_site": 0.45, "host_atoms_that_moved_over_0.3_bonds": 0, "Lowdin_charge_e": -0.41, "moment_added_to_the_cell_muB": 0.0, "atoms": ["N 0.00 0.00 0.00", "B -0.73 0.26 -1.33", "B 1.52 0.27 0.03", "B -0.73 0.30 1.35", "B -0.84 -2.74 -0.80", "As -0.90 2.32 -1.66", "As 1.90 2.33 0.04", "As -0.92 2.34 1.68", "As -2.67 -0.43 -1.54", "As 2.64 -0.44 -1.60", "As -2.67 -0.45 1.67", "As 0.07 -0.40 3.17", "As 2.71 -0.38 1.71", "As 0.07 -0.44 -3.41", "As -0.60 -3.19 1.30", "B -1.88 3.03 0.01", "B 0.99 3.05 -1.64", "B 0.99 3.04 1.73", "B 0.69 -2.38 2.68"]}, "in_the_perfect_crystal": {"nearest_atoms": "4 B at 1.72 Å", "ang_off_its_site": 0.0, "host_atoms_that_moved_over_0.3_bonds": 0, "Lowdin_charge_e": -0.29, "moment_added_to_the_cell_muB": 0.0, "relaxation_volume_from_the_cell's_pressure_ang3": -18.4, "atoms": ["N 0.00 0.00 0.00", "B 0.00 -1.72 0.00", "B 1.62 0.57 0.00", "B -0.81 0.57 1.41", "B -0.81 0.57 -1.41", "As 0.96 -2.68 1.66", "As 0.96 -2.68 -1.66", "As 2.85 -0.01 -1.66", "As 2.85 -0.01 1.66", "As -1.92 -2.68 0.00", "As 1.89 2.70 0.00", "As -0.94 2.70 -1.64", "As -0.94 2.70 1.64", "As -2.86 -0.01 -1.64", "As -2.86 -0.01 1.64", "As 0.01 -0.01 -3.31", "As 0.01 -0.01 3.31"]}}, "notes_on_the_results": {"doubts": ["In r²SCAN the clean cell would itself take up charge at that Fermi level, so the neutral line isn't the true reference there."]}, "run_times": ["r²SCAN relaxation of the host alone in the dipole's cell, with a search for lower electronic states, in our DFT code (576 atoms): 20 s on one H100.", "a search of a defect's sites and shapes, with the learned potential PET-MAD, 2 runs (576 atoms): 263 to 301 s each on 16 vCPUs (AMD EPYC, Intel Xeon).", "r²SCAN relaxation of the defect in the dipole's cell, with a search for lower electronic states, in our DFT code, 22 runs (576 atoms): 21 to 51 s each on one H100.", "relaxations with a learned potential, and not DFT, 8 runs (576 atoms): 3 to 11 s each on one shared H100.", "HSE06 single point of the defect in the dipole's cell, with a search for lower electronic states, in our DFT code, 4 runs (576 atoms): 35 to 43 s each on one H100.", "HSE06 single point of the host alone in the dipole's cell, with a search for lower electronic states, in our DFT code (576 atoms): 34 s on one H100.", "r²SCAN relaxation of carriers that the clean core traps, in the dipole's cell, with a search for lower electronic states, in our DFT code, 2 runs (576 atoms): 23 to 40 s each on one H100.", "dielectric-dependent r²SCAN hybrid single point of the defect in the dipole's cell, with a search for lower electronic states, in our DFT code (576 atoms): 46 s on one H100.", "dielectric-dependent r²SCAN hybrid single point of the host alone in the dipole's cell, with a search for lower electronic states, in our DFT code (576 atoms): 42 s on one H100.", "r²SCAN relaxation of the host alone in the perfect supercell, with a search for lower electronic states, in our DFT code (576 atoms): 20 s on one H100.", "r²SCAN relaxation of the defect in the perfect supercell, with a search for lower electronic states, in our DFT code, 7 runs (576 atoms): 25 to 90 s each on one H100.", "HSE06 single point of the defect in the perfect supercell, with a search for lower electronic states, in our DFT code, 2 runs (576 atoms): 37 to 39 s each on one H100.", "HSE06 single point of the host alone in the perfect supercell, with a search for lower electronic states, in our DFT code (576 atoms): 38 s on one H100.", "dielectric-dependent r²SCAN hybrid single point of the defect in the perfect supercell, with a search for lower electronic states, in our DFT code (576 atoms): 46 s on one H100.", "dielectric-dependent r²SCAN hybrid single point of the host alone in the perfect supercell, with a search for lower electronic states, in our DFT code (576 atoms): 47 s on one H100."]}